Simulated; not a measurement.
{"formula": "VMnIrAl", "space_group": "F-43m", "property": "orbital make-up of the electronic states", "method": {"name": "r²SCAN, with Löwdin's projections of the states", "program": "our DFT code", "known_error": "In our tests on 61 crystals, our DFT code and VASP agreed within 0.05 eV on a centre and 1 point on a share nine times in ten, but another choice of orbitals often changes a share by 10 to 60% of itself, and typically moves a centre by 0.1 eV, or by 0.3 for an early metal's d and 0.7 for a metal's p."}, "notes": ["Our DFT code projects the states on free atoms' orbitals, made orthogonal by Löwdin's method, and our own script averages over energy, so counts and shares are approximate.", "A shell's centre is the mean energy of the middle 80% of its filled states, over all its element's atoms, and its marks are the means around their 10% and 90% points. Its count includes its share of the bonds, so a formally empty shell has one too.", "Energies are from the Fermi level, and states are counted down to −12 eV, or −17 for V 3d and Al 3p. A shell may have gaps between its marks, so its centre is a mean and needn't be a level. Weight in a distant band can pull a mark far out, and the centre too.", "Densities of states are of both spins, and are converged to about 5%, except beside narrow peaks and in dips. Those at the Fermi level are averaged over about 0.1 eV, so beside a steep edge they take in its tail.", "The rest of the states lies in shells that aren't named, such as most elements' outer s, or in no orbital, as between the atoms. Most metals' empty p shells aren't projected on, so their neighbours' counts and shares take in part of that weight.", "These states are calculated without spin–orbit coupling, which would split Ir 5d."], "structure": {"cell": {"a": 5.878}, "sites": [["V", "4a", 0, 0, 0], ["Mn", "4c", 0.25, 0.25, 0.25], ["Ir", "4d", 0.75, 0.75, 0.75], ["Al", "4b", 0.5, 0.5, 0.5]], "relaxed_in": "r²SCAN", "starting_structure": "a calculated one from the Open Quantum Materials Database"}, "values": {"filled_shells": {"V 3d": {"electrons_per_atom": 3.8, "centre_eV": -2.79, "lower_mark_eV": -5.4, "upper_mark_eV": -1.1}, "Mn 3d": {"electrons_per_atom": 6.1, "centre_eV": -1.43, "lower_mark_eV": -4.0, "upper_mark_eV": -0.5}, "Ir 5d": {"electrons_per_atom": 8.0, "centre_eV": -4.07, "lower_mark_eV": -5.7, "upper_mark_eV": -1.7}, "Al 3p": {"electrons_per_atom": 2.5, "centre_eV": -4.03, "lower_mark_eV": -6.8, "upper_mark_eV": -1.5}}, "states_at_the_fermi_level_per_eV_per_atom": 0.11, "mean_states_per_eV_per_atom_in_ranges_from_the_fermi_level": {"−1.5 to 0 eV": 1.0, "−0.3 to 0 eV": 0.21, "0 to 0.3 eV": 0.088, "0 to 1.5 eV": 1.17}, "shares_at_the_fermi_level_percent": {"V 3d": 42, "Mn 3d": 38, "Ir 5d": 12, "Al 3p": 2, "the rest": 5}, "states_at_the_fermi_level_per_eV_per_atom_of_its_element": {"V 3d": 0.18, "Mn 3d": 0.17, "Ir 5d": 0.053, "Al 3p": 0.01}}, "ground_state": {"method": "r²SCAN", "program": "our DFT code", "energy_above_hull_meV_per_atom": 51, "magnetic_order": "none"}, "notes_on_the_results": {"notes": ["Within 1.5 eV of the Fermi level the density of states, per eV and atom and averaged over about 0.1 eV, is highest (2.99) at +1.25 eV. Within 1.5 eV of the Fermi level it is lowest (0.083) at +0.15 eV."]}, "run_times": {"this_property": ["Our DFT code, r²SCAN single point with density of states (4 atoms, 11×11×11 k-mesh, 19×19×19 k-mesh for the density of states): 20 s on 4 vCPUs (AMD EPYC)."]}}